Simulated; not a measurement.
{"material": "amorphous Si₄₈H₂₉N₂₃ at 2.464 g/cm³", "nominal_atomic_percent": {"H": 29.0, "N": 23.0, "Si": 48.0}, "how_its_cells_were_made": "Learned potentials (NEPs) cooled 6 melts of about 126 atoms (starting temperature 3000 to 3500 K) at 6.8 to 27 K/ps, at the stated density. Of several coolings of each, the amorphous one of lowest energy was annealed by the learned potential PET-MAD. The amorphous ones were 6 from NEP89. VASP, in r²SCAN+rVV10 without spin, then relaxed each glass's atoms at 0 K. Springs hindered gas molecules from forming while it was hot. The density is an input. So fast a quench leaves far more dangling bonds than a real film has, and the composition may really crystallise or unmix.", "cell": "Number 6 of 6. One cell's values scatter about the glass's.", "atoms_in_the_cell": {"H": 37, "N": 29, "Si": 61}, "structure": {"method": "A learned potential's quench, last relaxed in r²SCAN+rVV10 by our DFT code.", "cubic_cell_side_angstrom": 11.327, "positions_angstrom": {"H": [[10.1, 3.8, 0.33], [5.78, 10.54, 6.4], [2.55, 10.24, 3.72], [10.48, 1.82, 8.22], [7.4, 6.26, 4.93], [3.39, 2.91, 6.13], [9.23, 3.42, 2.27], [9.87, 0.39, 7.53], [0.53, 1.3, 10.16], [1.1, 9.63, 6.76], [7.74, 9.28, 0.86], [6.35, 9.64, 8.23], [10.8, 1.59, 0.2], [7.49, 11.22, 5.64], [10.75, 9.34, 9.39], [4.85, 6.61, 4.72], [10.56, 11.2, 9.66], [5.02, 5.12, 10.12], [9.17, 1.58, 1.82], [7.52, 3.06, 8.82], [0.62, 2.66, 0.52], [6.42, 8.47, 5.41], [6.21, 4.24, 0.19], [4.2, 8.27, 3.68], [1.69, 6.59, 11.26], [8.29, 7.02, 6.98], [0.34, 9.12, 1.92], [4.26, 9.07, 5.21], [6.27, 8.15, 6.91], [0.82, 2.67, 6.03], [9.79, 1.43, 4.74], [7.53, 2.99, 0.75], [2.82, 4.68, 11.12], [3.76, 9.86, 1.98], [6.79, 6.03, 3.37], [8.11, 4.45, 10.6], [7.89, 0.58, 3.62]], "N": [[3.04, 2.08, 10.48], [6.05, 10.11, 3.42], [10.0, 10.69, 0.79], [2.67, 1.52, 3.27], [5.71, 10.2, 10.7], [1.45, 0.65, 7.93], [5.85, 1.64, 10.24], [9.98, 10.28, 3.62], [5.58, 8.07, 1.54], [7.65, 3.27, 4.24], [1.45, 2.69, 1.1], [4.19, 0.6, 1.04], [0.85, 0.29, 5.1], [1.44, 11.08, 0.66], [10.29, 10.96, 6.99], [8.59, 1.28, 10.54], [4.87, 4.07, 4.14], [0.71, 3.65, 3.59], [3.44, 9.98, 7.45], [5.87, 2.08, 5.99], [3.96, 3.29, 1.64], [4.13, 1.26, 8.06], [6.94, 0.48, 1.25], [3.17, 10.76, 10.01], [7.51, 0.64, 8.05], [0.01, 1.1, 2.67], [5.53, 1.6, 3.27], [3.68, 0.38, 5.5], [8.32, 9.93, 9.86]], "Si": [[6.62, 0.31, 2.93], [2.86, 3.32, 0.35], [0.54, 5.05, 2.49], [7.28, 1.14, 6.43], [4.5, 4.47, 8.89], [7.38, 1.71, 9.4], [8.71, 2.66, 5.45], [11.26, 0.52, 1.07], [4.7, 7.47, 0.18], [2.44, 0.23, 4.37], [1.3, 9.33, 0.61], [10.09, 5.25, 8.31], [5.98, 2.81, 4.4], [3.54, 8.45, 8.23], [2.83, 0.51, 11.29], [6.86, 7.21, 2.36], [5.66, 0.41, 0.13], [3.0, 11.33, 8.38], [6.46, 7.14, 9.96], [0.59, 4.18, 9.32], [10.0, 9.54, 2.05], [0.52, 1.86, 8.82], [1.24, 2.29, 2.75], [9.99, 6.8, 11.11], [4.45, 4.69, 2.55], [4.23, 1.73, 6.42], [2.54, 7.32, 0.91], [7.11, 9.2, 10.86], [0.64, 11.03, 6.73], [4.82, 9.13, 2.66], [9.29, 9.05, 4.71], [4.26, 9.38, 10.24], [5.84, 5.11, 7.14], [7.69, 10.23, 8.28], [9.39, 11.07, 10.52], [11.18, 4.84, 0.22], [9.9, 5.92, 3.34], [7.92, 5.77, 6.23], [2.34, 5.29, 8.32], [0.72, 3.97, 5.3], [10.75, 7.36, 7.32], [4.11, 1.73, 2.35], [4.38, 10.24, 6.06], [5.49, 7.28, 7.82], [9.11, 7.46, 1.8], [10.81, 0.37, 4.08], [1.86, 7.57, 4.85], [0.16, 8.33, 10.18], [9.43, 9.43, 6.97], [8.21, 4.29, 2.89], [8.11, 1.66, 0.82], [2.26, 5.52, 5.97], [4.48, 5.29, 5.32], [6.51, 5.07, 1.4], [8.36, 5.72, 9.87], [10.82, 7.29, 4.96], [7.04, 8.78, 4.1], [9.9, 4.5, 6.15], [4.43, 2.23, 9.44], [1.5, 7.44, 8.5], [2.5, 6.23, 2.93]]}}, "density": {"method": "It's an input.", "g_per_cm3": 2.46}, "pressure": {"method": "The static pressure at that density, in r²SCAN+rVV10 by our DFT code.", "known_error": "It was within 1.5 GPa of VASP's in 19 films. It depends on the quench, and isn't a prediction of a deposited film's stress.", "gpa": 6.5}, "thermal_conductivity": {"method": "Calculated by the harmonic theory of Allen and Feldman, in r²SCAN+rVV10 without spin, by our plane-wave PAW DFT code. That relaxed the cell's atoms again at its volume, to 0.003 eV/Å, and found its force constants by perturbation theory, at 500 eV and the k-point (¼, ¼, ¼). They were interpolated to 4×4×4 wavevectors, with the long-ranged forces of the Born charges. A mode's diffusivity sums its couplings to the others by the heat flux, and we gave that sum's delta function a Gaussian's standard deviation of 1.4 meV, which is four spacings of the lower half of the modes. The modes have Bose–Einstein statistics, and the structure is frozen at every temperature. Anharmonicity, the long free paths of sound waves, any electrons' heat and a film's interfaces are left out.", "known_error": "It failed its check, and can read far too low. For 17 films of silicon nitride, silicon and carbon at room temperature, it gave a median 0.7 of the measured value, and 0.4 to 1.0 for eight in ten. It told them apart no better than one constant does. Hydrogenated silicon came out at a third of the measured value, and a bulk diamond-like carbon at under a tenth. Three carbon films read 0.8 to 1.5 at room temperature, and 0.4 to 0.9 at 100 K.", "cautions": ["Some of these results are doubtful; see the notes after them."], "at_300_k_w_per_m_k": 0.786, "along_x_y_and_z_at_300_k_w_per_m_k": [0.823, 0.642, 0.892], "by_temperature_w_per_m_k": {"100 K": 0.391, "150 K": 0.551, "200 K": 0.658, "250 K": 0.732, "300 K": 0.786, "400 K": 0.855, "500 K": 0.896, "600 K": 0.922}, "notes_on_the_results": {"cautions": ["In this cell, halving or doubling the Gaussian changes the value at 100 K by 11%."]}}, "dielectric_response": {"method": "Perturbation theory in r²SCAN+rVV10 by our DFT code, on a shifted 2×2×2 mesh, with the ions' part from the harmonic modes at Γ. One soft mode can dominate that part in a cell.", "known_error": "These weren't checked against measurements, and defect levels in a quenched cell's gap can inflate them. In 16 cells the electronic constant was a median 7% above that of a method in VASP, and the static one 11%.", "electronic_dielectric_constant": 8.43, "static_dielectric_constant": 11.9, "mean_born_charges_e": {"H": -0.55, "N": -2.93, "Si": 1.73}}, "run_times": ["r²SCAN+rVV10 relaxation, perturbation theory with a field and Allen–Feldman sums in our DFT code (127 atoms): 852 s on 16 vCPUs (AMD EPYC)."]}